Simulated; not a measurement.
{"formula": "Sr2Ag12Al5", "space_group": "R-3m", "property": "orbital make-up of the electronic states", "method": {"name": "r²SCAN, with Löwdin's projections of the states", "program": "our DFT code", "known_error": "In our tests on 61 crystals, our DFT code and VASP agreed within 0.05 eV on a centre and 1 point on a share nine times in ten, but another choice of orbitals often changes a share by 10 to 60% of itself, and typically moves a centre by 0.1 eV, or by 0.3 for an early metal's d and 0.7 for a metal's p."}, "notes": ["Our DFT code projects the states on free atoms' orbitals, made orthogonal by Löwdin's method, and our own script averages over energy, so counts and shares are approximate.", "A shell's centre is the mean energy of the middle 80% of its filled states, over all its element's atoms, and its marks are the means around their 10% and 90% points. Its count includes its share of the bonds, so a formally empty shell has one too.", "Energies are from the Fermi level, and states are counted down to −12 eV, or −17 for Al 3p. A shell may have gaps between its marks, so its centre is a mean and needn't be a level. Weight in a distant band can pull a mark far out, and the centre too.", "Densities of states are of both spins, and are converged to about 5%, except beside narrow peaks and in dips. Those at the Fermi level are averaged over about 0.1 eV, so beside a steep edge they take in its tail.", "The empty d shell of Sr is projected on for the shares, and not for the counts.", "The d shell of Sr is wide enough to take in part of the neighbours' states, so its weight at the Fermi level can be too high."], "caution": "Some of these results are doubtful; see the notes after them.", "values": {"filled_shells": {"Ag 4d": {"electrons_per_atom": 9.8, "centre_eV": -5.21, "lower_mark_eV": -6.3, "upper_mark_eV": -4.0}, "Al 3p": {"electrons_per_atom": 2.7, "centre_eV": -3.35, "lower_mark_eV": -7.0, "upper_mark_eV": -0.5}}, "states_at_the_fermi_level_per_eV_per_atom": 0.28, "mean_states_per_eV_per_atom_in_ranges_from_the_fermi_level": {"−1.5 to 0 eV": 0.34, "−0.3 to 0 eV": 0.26, "0 to 0.3 eV": 0.31, "0 to 1.5 eV": 0.32}, "shares_at_the_fermi_level_percent": {"Al 3p": 30, "Sr 4d": 21, "Ag 4d": 9, "the rest": 40}, "states_at_the_fermi_level_per_eV_per_atom_of_its_element": {"Sr 4d": 0.55, "Ag 4d": 0.041, "Al 3p": 0.32}}, "structure": {"cell": {"a": 9.49, "c": 14.047}, "sites": [["Sr", "6c", 0, 0, 0.3485], ["Ag", "18f", 0.2959, 0, 0], ["Ag", "18h", 0.1579, 0.8421, 0.1825], ["Al", "6c", 0, 0, 0.0948], ["Al", "9d", 0.5, 0, 0.5]], "relaxed_in": "r²SCAN", "starting_structure": "a calculated one from the Alexandria database"}, "ground_state": {"method": "r²SCAN", "program": "our DFT code", "energy_above_hull_meV_per_atom": 18, "magnetic_order": "none"}, "notes_on_the_results": {"notes": ["Within 1.5 eV of the Fermi level the density of states, per eV and atom and averaged over about 0.1 eV, is highest (0.40) at +1.05 eV. Within 1.5 eV of the Fermi level it is lowest (0.20) at the upper end of that range.", "The rest of the states lies in shells that aren't named, such as most elements' outer s, or in no orbital, as between the atoms. At the Fermi level it is so large that the named shells are a poor description. Most metals' empty p shells aren't projected on, so their neighbours' counts and shares take in part of that weight."]}, "run_times": {"this_property": ["Our DFT code, r²SCAN single point with density of states, 2 runs (19 atoms, 5×5×5 k-mesh, 10×10×10 k-mesh for the density of states): 24 to 79 s each on 16 vCPUs.", "Of these, the runs added for the analysis of the shells (methods run: r²SCAN) used 6.4 vCPU-minutes.", "Of these, the runs added for the analysis of the Fermi level (methods run: r²SCAN) used 21 vCPU-minutes.", "A calculation may also rest on runs that weren't added for it."]}}